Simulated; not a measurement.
{"material": "amorphous SiO₂/largely crystalline HfO₂ with an oxide layer of 50% Mg and 50% Sc", "family": "dipole layers between amorphous silica and largely crystalline hafnia", "design": {"dopant": "Sc", "codopant": "Mg", "share": 50}, "added_cations_1e14_per_cm2": {"Mg": 3.63, "Sc": 3.63}, "method": "Learned potentials made this structure. NEP89 quenched the two films, and PET-MAD relaxed them, and then, with every mass set to 25 u, melted the middle of the stack at 5000 K, held it at 3200 K for 4.5 ps, cooled it to 1400 K in 9 ps and then to 100 K, and relaxed it. r²SCAN at 500 eV (PAW, Γ point, dipole correction) then relaxed it for up to 12 steps, towards 0.12 eV/Å. Atoms tagged 0 stayed where the potentials put them, and those tagged 2 moved as one body. The undoped stacks' and crystalline oxides' values were calculated beforehand in the DFT code, with the same PAW files. A threshold shift is the vacuum step of a blank, which is the same stack with a layer of HfO₂, less this stack's.", "check_against_measurements": "This method missed its check: for six elements, differences between mean shifts were 0.32 V off, where 0.25 was allowed and predicting no change gives 0.44. That supports a large change's direction, and not its size. The other quantities are unchecked. Measured with Sc alone, in other stacks: −0.05 V for a whole film of its oxide, with fixed charge taken out (Adachi et al., ECS Transactions 11(4), 157, 2007).", "limits": "There is no silicon channel, gate metal or fixed charge, and the layer was put at the interface by hand. The potentials have no explicit long-range electrostatics. PET-MAD's energies favour large dipoles more than r²SCAN's do, so it probably exaggerates differences between layers. The slab's free faces can set its gap. The melt's height is fixed by an assumed volume for each oxide, which the added thickness mostly repeats.", "note": "This is one small glass. Its step scatters from glass to glass by 0.6 to 1.2 V, depending on the layer, so only the mean of many is a prediction. A state's shares are as the DFT code divides it among the atoms, and another division would give other shares.", "zero_of_the_shifts": "The blank only adds HfO₂ to HfO₂, which should shift nothing, yet its vacuum step lies 0.26 ± 0.05 V from that of the stack with no layer, for an unknown cause. So the zero of these shifts is unsure by about that much, and those from the blank were mostly more negative than the measured ones.", "threshold_shift_of_all_cells_V": {"mean": -0.277, "standard_error": 0.072, "cells": 128, "mean_from_the_stack_with_no_layer": -0.012}, "r2SCAN": {"vacuum_step_hafnia_less_silica_eV": -0.994, "slab_gap_eV": 4.001, "highest_filled_state_shares": {"Si": 0.0, "O": 0.96, "Hf": 0.04, "Sc": 0.0, "Mg": 0.0}, "lowest_empty_state_shares": {"Si": 0.01, "O": 0.33, "Hf": 0.08, "Sc": 0.5, "Mg": 0.08}, "threshold_shift_V": -0.611, "largest_force_left_eV_per_angstrom": 0.104, "dopants": {"Mg": {"effective_coordination_number": 4.29, "oxygen_bond_angstrom": 2.058, "share_of_its_oxygens_on_Si": 0.44, "share_of_its_oxygens_on_Hf": 0.75}, "Sc": {"effective_coordination_number": 4.44, "oxygen_bond_angstrom": 2.065, "share_of_its_oxygens_on_Si": 0.41, "share_of_its_oxygens_on_Hf": 0.65}}, "Si_O_Si_bridges": 39, "oxygens_on_one_Si": 18, "O_O_bonds": 0}, "structure_from_the_learned_potentials": {"cell_angstrom": [10.5, 10.5, 28.0], "elements": "Si Si O O Si O O Si O Si Si Si O O O O Si Si O O O O Si O O O O O Si O Si O O O O O Si O Si O Si O O O O O O O O O Si O Si Si Si Si O Si O O O O O Si Si O O O O O O Si O Hf O Hf O O O O O O O O O Hf O Hf Hf O O O O O O Hf Hf O Hf Hf O O O O O O Hf Hf O Hf Hf Hf O O Hf O Hf O O Hf O Hf O O Hf Hf O Hf O O O O O O Hf O O O O Hf O Hf O O O Sc Mg Mg O Mg O O Sc O O Mg Sc Sc O O O O", "tags": "011000010001101000101101010110100101011010111000000101110001111011010101222121111121211212211212111121122221112122212222222212112221112211221111111111111111111111", "positions_angstrom": [[4.136, 7.156, 6.345], [7.441, 0.404, 11.583], [4.805, 3.45, 19.015], [8.192, 3.64, 8.664], [0.783, 10.255, 5.997], [3.46, 0.611, 9.029], [5.888, 6.121, 8.564], [4.465, 0.055, 12.853], [10.328, 5.417, 7.942], [1.398, 2.364, 6.491], [1.23, 7.497, 5.916], [7.786, 6.794, 12.76], [8.077, 9.661, 10.697], [1.045, 3.868, 6.067], [3.091, 2.711, 10.401], [9.166, 0.664, 8.862], [3.33, 0.616, 7.422], [4.938, 7.411, 8.961], [5.921, 0.065, 12.115], [4.761, 0.127, 6.883], [4.307, 1.47, 16.864], [7.394, 0.273, 18.643], [5.347, 4.935, 7.542], [3.322, 0.398, 11.702], [4.253, 4.158, 8.451], [6.287, 3.047, 12.997], [7.31, 9.97, 7.098], [1.136, 6.26, 9.932], [9.104, 8.407, 10.819], [4.71, 5.647, 6.226], [8.309, 2.984, 10.156], [0.608, 2.029, 7.872], [0.932, 1.259, 5.362], [1.138, 0.804, 10.246], [3.703, 7.352, 7.904], [3.251, 5.174, 10.861], [5.804, 9.42, 7.166], [5.483, 4.01, 10.743], [6.547, 4.213, 11.946], [8.168, 1.87, 6.717], [10.499, 1.512, 9.274], [9.794, 10.191, 6.593], [8.475, 0.674, 12.782], [7.368, 1.701, 10.537], [4.56, 7.47, 10.53], [0.265, 6.257, 5.473], [1.03, 7.616, 7.546], [5.348, 8.243, 6.098], [2.071, 10.156, 7.015], [5.714, 8.797, 8.67], [7.937, 3.423, 7.09], [9.896, 2.6, 10.306], [8.584, 0.428, 7.34], [2.784, 1.126, 10.384], [4.029, 3.994, 10.066], [1.769, 5.683, 11.273], [6.418, 3.913, 6.913], [10.377, 4.962, 6.38], [2.784, 7.264, 5.488], [4.015, 9.079, 13.457], [10.199, 8.779, 12.015], [8.02, 4.116, 11.265], [0.887, 4.553, 11.988], [0.256, 6.779, 8.711], [6.224, 3.681, 18.246], [8.219, 7.127, 11.252], [2.973, 2.084, 6.792], [9.741, 7.893, 9.385], [0.846, 8.879, 5.146], [2.006, 6.879, 12.356], [8.918, 4.305, 6.135], [5.17, 5.487, 15.205], [3.561, 0.28, 22.79], [10.181, 7.277, 21.326], [6.047, 2.028, 21.026], [5.772, 7.181, 17.584], [6.045, 5.527, 21.034], [4.556, 7.5, 19.109], [1.887, 0.28, 15.785], [9.294, 5.464, 17.316], [5.13, 3.875, 15.416], [6.624, 6.193, 15.419], [0.796, 9.026, 21.034], [10.096, 3.588, 19.158], [0.794, 5.528, 21.04], [8.588, 5.429, 15.394], [9.901, 0.296, 19.203], [2.268, 2.029, 22.418], [8.503, 8.992, 18.727], [8.81, 3.776, 22.795], [8.77, 2.033, 20.831], [7.425, 8.125, 13.613], [1.755, 8.668, 17.525], [3.523, 2.035, 20.834], [6.981, 8.802, 16.931], [10.181, 3.778, 21.323], [3.415, 1.945, 18.651], [6.888, 0.46, 15.46], [0.649, 3.481, 13.614], [8.605, 1.979, 18.743], [6.046, 9.027, 21.031], [7.978, 3.575, 15.076], [6.359, 5.213, 17.78], [3.522, 9.026, 20.838], [3.559, 3.777, 22.793], [8.768, 5.527, 20.838], [2.267, 5.526, 22.423], [3.327, 9.122, 18.733], [4.683, 0.24, 19.114], [0.235, 7.334, 17.082], [2.267, 9.026, 22.422], [0.636, 0.303, 17.398], [8.81, 0.28, 22.785], [8.808, 7.278, 22.796], [7.516, 9.026, 22.419], [9.353, 7.445, 15.556], [10.184, 0.278, 21.318], [6.368, 3.776, 22.844], [3.518, 5.527, 20.836], [7.518, 2.029, 22.415], [3.558, 7.277, 22.791], [4.934, 0.278, 21.32], [6.371, 0.28, 22.844], [1.118, 3.776, 22.85], [0.342, 3.923, 17.354], [7.516, 5.526, 22.421], [9.666, 9.44, 16.981], [5.917, 0.191, 17.231], [1.121, 0.279, 22.844], [1.118, 7.28, 22.854], [6.368, 7.278, 22.847], [10.459, 4.422, 15.28], [2.119, 0.372, 18.814], [7.32, 7.362, 18.915], [4.93, 3.777, 21.319], [8.77, 9.024, 20.836], [2.036, 2.741, 17.394], [9.907, 1.967, 17.119], [0.796, 2.029, 21.031], [4.931, 7.275, 21.32], [9.088, 6.042, 13.444], [6.445, 2.434, 14.86], [6.7, 2.408, 17.296], [4.436, 9.107, 16.97], [2.345, 3.727, 14.59], [8.03, 9.095, 15.232], [8.16, 5.552, 18.985], [0.31, 7.38, 13.427], [4.402, 1.159, 14.062], [10.338, 0.296, 12.365], [10.022, 7.562, 18.979], [7.474, 3.63, 19.279], [4.036, 7.283, 12.407], [4.195, 5.954, 13.975], [1.55, 7.442, 15.092], [2.846, 9.011, 15.539], [2.476, 5.7, 15.435], [3.007, 1.9, 15.349], [6.518, 5.733, 12.601], [0.781, 1.613, 13.384], [1.455, 5.656, 17.204], [4.244, 6.183, 16.411]]}, "structure_after_r2SCAN": {"cell_angstrom": [10.5, 10.5, 28.0], "elements": "Si Si O O Si O O Si O Si Si Si O O O O Si Si O O O O Si O O O O O Si O Si O O O O O Si O Si O Si O O O O O O O O O Si O Si Si Si Si O Si O O O O O Si Si O O O O O O Si O Hf O Hf O O O O O O O O O Hf O Hf Hf O O O O O O Hf Hf O Hf Hf O O O O O O Hf Hf O Hf Hf Hf O O Hf O Hf O O Hf O Hf O O Hf Hf O Hf O O O O O O Hf O O O O Hf O Hf O O O Sc Mg Mg O Mg O O Sc O O Mg Sc Sc O O O O", "tags": "011000010001101000101101010110100101011010111000000101110001111011010101222121111121211212211212111121122221112122212222222212112221112211221111111111111111111111", "positions_angstrom": [[4.136, 7.156, 6.345], [7.414, 0.342, 11.493], [4.839, 3.338, 18.774], [8.192, 3.64, 8.664], [0.783, 10.255, 5.997], [3.46, 0.611, 9.029], [5.888, 6.121, 8.564], [4.463, -0.021, 12.76], [10.328, 5.417, 7.942], [1.398, 2.364, 6.491], [1.23, 7.497, 5.916], [7.687, 6.716, 12.593], [8.036, 9.617, 10.59], [1.045, 3.868, 6.067], [3.029, 2.693, 10.394], [9.166, 0.664, 8.862], [3.33, 0.616, 7.422], [4.938, 7.411, 8.961], [5.894, -0.021, 11.986], [4.761, 0.127, 6.883], [4.334, 1.354, 16.634], [7.42, 0.154, 18.406], [5.347, 4.935, 7.542], [3.287, 0.329, 11.656], [4.253, 4.158, 8.451], [6.219, 2.962, 12.894], [7.31, 9.97, 7.098], [1.195, 6.314, 9.896], [9.023, 8.343, 10.738], [4.71, 5.647, 6.226], [8.303, 2.945, 10.133], [0.608, 2.029, 7.872], [0.932, 1.259, 5.362], [1.119, 0.756, 10.214], [3.703, 7.352, 7.904], [3.268, 5.156, 10.846], [5.804, 9.42, 7.166], [5.472, 3.899, 10.648], [6.495, 4.133, 11.867], [8.168, 1.87, 6.717], [10.498, 1.502, 9.264], [9.794, 10.191, 6.593], [8.447, 0.576, 12.701], [7.357, 1.656, 10.474], [4.533, 7.478, 10.51], [0.265, 6.257, 5.473], [1.03, 7.616, 7.546], [5.348, 8.243, 6.098], [2.071, 10.156, 7.015], [5.714, 8.797, 8.67], [7.937, 3.423, 7.09], [9.893, 2.579, 10.303], [8.584, 0.428, 7.34], [2.751, 1.1, 10.37], [4.0, 3.952, 10.045], [1.77, 5.661, 11.222], [6.418, 3.913, 6.913], [10.377, 4.962, 6.38], [2.784, 7.264, 5.488], [4.016, 9.014, 13.387], [10.105, 8.672, 11.954], [7.996, 4.052, 11.254], [0.851, 4.506, 11.822], [0.256, 6.779, 8.711], [6.255, 3.568, 18.01], [8.09, 7.076, 11.084], [2.973, 2.084, 6.792], [9.708, 7.864, 9.33], [0.846, 8.879, 5.146], [1.981, 6.809, 12.35], [8.918, 4.305, 6.135], [5.161, 5.364, 15.065], [3.586, 0.166, 22.531], [10.206, 7.163, 21.067], [6.072, 1.914, 20.767], [5.795, 7.075, 17.365], [6.07, 5.413, 20.774], [4.574, 7.397, 18.873], [1.908, 0.171, 15.56], [9.315, 5.382, 17.073], [5.087, 3.763, 15.288], [6.607, 6.093, 15.222], [0.821, 8.912, 20.775], [10.126, 3.472, 18.896], [0.818, 5.414, 20.78], [8.56, 5.322, 15.18], [9.93, 0.177, 18.943], [2.293, 1.914, 22.159], [8.521, 8.867, 18.484], [8.834, 3.662, 22.536], [8.795, 1.919, 20.572], [7.347, 8.042, 13.452], [1.744, 8.573, 17.336], [3.548, 1.921, 20.575], [7.01, 8.681, 16.702], [10.206, 3.663, 21.064], [3.438, 1.842, 18.402], [6.892, 0.333, 15.259], [0.632, 3.365, 13.402], [8.629, 1.855, 18.493], [6.071, 8.912, 20.772], [7.923, 3.49, 14.89], [6.393, 5.098, 17.542], [3.546, 8.911, 20.578], [3.584, 3.663, 22.534], [8.792, 5.412, 20.579], [2.292, 5.412, 22.164], [3.338, 9.013, 18.502], [4.704, 0.131, 18.874], [0.264, 7.215, 16.834], [2.292, 8.912, 22.162], [0.651, 0.167, 17.166], [8.835, 0.166, 22.526], [8.833, 7.163, 22.537], [7.541, 8.912, 22.16], [9.437, 7.343, 15.238], [10.209, 0.164, 21.059], [6.393, 3.662, 22.585], [3.543, 5.412, 20.577], [7.543, 1.914, 22.156], [3.583, 7.162, 22.532], [4.959, 0.164, 21.061], [6.396, 0.165, 22.585], [1.143, 3.662, 22.591], [0.346, 3.804, 17.095], [7.541, 5.412, 22.162], [9.666, 9.324, 16.712], [5.923, 0.047, 17.026], [1.146, 0.164, 22.585], [1.143, 7.165, 22.595], [6.393, 7.164, 22.588], [10.411, 4.293, 15.035], [2.152, 0.277, 18.552], [7.336, 7.245, 18.694], [4.955, 3.663, 21.06], [8.795, 8.909, 20.577], [2.069, 2.65, 17.128], [9.93, 1.844, 16.863], [0.821, 1.915, 20.772], [4.956, 7.161, 21.061], [8.979, 5.926, 13.229], [6.405, 2.31, 14.74], [6.714, 2.288, 17.064], [4.451, 8.99, 16.748], [2.319, 3.64, 14.362], [8.055, 9.035, 15.016], [8.176, 5.44, 18.741], [0.205, 7.3, 13.397], [4.438, 1.1, 13.936], [10.304, 0.178, 12.277], [10.041, 7.459, 18.73], [7.508, 3.51, 19.036], [4.026, 7.207, 12.349], [4.18, 5.826, 13.841], [1.583, 7.361, 14.961], [2.89, 8.926, 15.321], [2.493, 5.601, 15.21], [2.98, 1.835, 15.168], [6.406, 5.672, 12.453], [0.794, 1.492, 13.237], [1.458, 5.528, 16.957], [4.24, 6.075, 16.255]]}, "run_times": ["melt and quench of 2 cells with the learned potential PET-MAD, 64 runs (162 atoms): 2,001 to 4,975 s each on 4 vCPUs (AMD EPYC, Intel Xeon).", "r²SCAN relaxation, 128 runs (162 atoms): 108 to 693 s each on 16 vCPUs (AMD EPYC, Intel Xeon).", "HSE06 single point, 4 runs (162 atoms): 415 to 692 s each on 16 vCPUs (AMD EPYC)."]}